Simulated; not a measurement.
{"formula": "CaSn3S4", "space_group": "Pm", "property": "spin–orbit splittings at the band edges", "method": {"name": "r²SCAN with spin–orbit coupling", "program": "dft", "known_error": "In our tests on 11 semiconductors with no atom heavier than tellurium, r²SCAN's split-off energies were typically 5% under the measured ones (in Carrier and Wei, arXiv:cond-mat/0403409), while its gaps are usually too narrow, and its spin splittings have had only one test against measurement (Sakano et al., arXiv:1205.3005)."}, "notes": ["The bands, and so the gap, were made self-consistent with spin–orbit coupling, with no atom moved.", "Coordinates of k are in the reciprocal axes of the conventional cell."], "caution": "The crystal's structure or ground state is in some doubt; see the notes after the results.", "values": {"r²SCAN_gap_without_the_coupling_eV": 0.59, "r²SCAN_gap_with_the_coupling_eV": 0.52, "valence_top_at": "near k = (0.46, 0, −0.29)", "conduction_bottom_at": "near k = (0, 0.39, 0)", "valence_spin_splitting_meV": 9, "conduction_spin_splitting_meV": 64}, "structure": {"cell": {"a": 4.204, "b": 4.015, "c": 11.444, "beta": 95.91}, "sites": [["Ca", "1a", 0, 0, 0], ["Sn", "1a", 0.1316, 0, 0.5137], ["Sn", "1b", 0.4754, 0.5, 0.745], ["Sn", "1b", 0.6082, 0.5, 0.2507], ["S", "1a", 0.1772, 0, 0.2558], ["S", "1a", 0.8878, 0, 0.7561], ["S", "1b", 0.4915, 0.5, 0.9761], ["S", "1b", 0.7225, 0.5, 0.4786]], "relaxed_in": "r²SCAN+rVV10", "starting_structure": "a calculated one from the Open Quantum Materials Database"}, "ground_state": {"method": "r²SCAN+rVV10", "program": "dft", "energy_above_hull_meV_per_atom": 56, "magnetic_order": "none"}, "notes_on_the_results": {"notes": ["Without the coupling, neither edge is a threefold level that lies clear of the other bands, so no split-off energy is given.", "Spins at the valence edge: the band's two branches lie 8.7 meV apart. The edge lies 0.125 Å⁻¹ from the zone-boundary point k = (0.5, 0, −0.5), where time reversal makes them meet, and 65 meV higher than the band there. That is more than the splitting, so the edge has been moved by something else, and no linear coefficient describes it. Close to that point the band's branches part by 2αk, with α of 0.41 eV Å along [3 0 1], 0.28 along [0 1 0], and next to nothing at right angles to both, which doesn't count as the edge's.", "Spins at the conduction edge: the band's two branches lie 64 meV apart. The edge lies 0.179 Å⁻¹ from the zone-boundary point k = (0, 0.5, 0), where time reversal makes them meet, and 290 meV lower than the band there. That is more than the splitting, so the edge has been moved by something else, and no linear coefficient describes it. Close to that point the band's branches part by 2αk, with α of 0.93 eV Å along [0 1 0], 0.31 roughly along [3 0 1], and next to nothing at right angles to both, which doesn't count as the edge's.", "The remaining notes are on the crystal's structure and ground state.", "At its size, the gap in r²SCAN+rVV10 is typically 20 to 40% too narrow, by our tests, and can be under half the real one."]}, "run_times": {"this_property": ["r²SCAN single point, 2 runs (8 atoms): 11 s (50 k-points) and 21 s (196 k-points) on 4 vCPUs (AMD EPYC).", "r²SCAN single point with band energies (8 atoms, 120 k-points, bands at 201 k-points): 26 s on 16 vCPUs (AMD EPYC).", "r²SCAN single point with band energies, 2 runs (8 atoms, 120 k-points): 20 s (bands at 10 k-points) and 23 s (bands at 35 k-points) on 4 vCPUs (AMD EPYC).", "r²SCAN+SOC single point with band energies (8 atoms, 80 k-points, with a search for the band edges over many further k-points): 35 s on 16 vCPUs (AMD EPYC).", "Together these used 21 vCPU-minutes."]}}